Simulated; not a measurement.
{"formula": "ScRhCuSi2", "space_group": "I-4m2", "property": "plasma frequency and Fermi velocity", "method": {"name": "r²SCAN", "program": "The DFT code and BoltzTraP2 26.3.1", "known_error": "In our tests on 28 metals, its plasma frequencies missed the measured ones by 13% in the median and were mostly too high, most of all in the magnets Fe and FeSn, at 1.7 and 2.6 times the measured."}, "notes": ["BoltzTraP2 interpolated the bands from 264 irreducible k-points. The sums over the Fermi surface are at 300 K, without spin–orbit coupling. The plasma frequency is Drude's, unscreened. All electrons are taken to have one mean free path λ, which isn't calculated. Correlations that make electrons heavier are left out."], "values": {"plasma_frequency_eV": 4.89, "rms_fermi_velocity_1e5_m_per_s": 4.76, "resistivity_times_mean_free_path_1e-16_ohm_m2": 10.6, "lowest_plasma_frequency_eV": 4.17, "highest_plasma_frequency_eV": 6.07, "resistivity_times_mean_free_path_along_best_axis_1e-16_ohm_m2": 7.16, "resistivity_times_mean_free_path_along_worst_axis_1e-16_ohm_m2": 14.0}, "structure": {"cell": {"a": 3.864, "c": 10.012}, "sites": [["Sc", "2a", 0, 0, 0], ["Rh", "2c", 0, 0.5, 0.25], ["Cu", "2d", 0, 0.5, 0.75], ["Si", "4e", 0, 0, 0.3858]], "relaxed_in": "r²SCAN", "starting_structure": "a calculated one from the Open Quantum Materials Database"}, "ground_state": {"method": "r²SCAN", "program": "dft", "energy_above_hull_meV_per_atom": 46, "magnetic_order": "none"}, "notes_on_the_results": {"notes": ["The plasma frequency is 4.17 eV in the ab plane and 6.07 along c, with a root mean square of 4.89. On their own k-mesh, these sums have 0.60 states per eV and atom at the Fermi level.", "The resistivity times λ is 14.0 × 10⁻¹⁶ Ω m² in the ab plane and 7.16 along c, with a harmonic mean of 10.6."]}, "run_times": {"this_property": ["r²SCAN single point with band energies, 3 runs (5 atoms, 576 k-points): from 10 s (bands at 100 k-points) to 27 s (bands at 320 k-points) on 4 vCPUs (AMD EPYC), summing to 59 s.", "BoltzTraP2, band interpolation and Boltzmann transport, 2 runs (5 atoms): 7 s (3 bands, 100 irreducible k-points) and 7 s (4 bands, 264 irreducible k-points) on 4 vCPUs (AMD EPYC).", "Together these used 4.9 vCPU-minutes."]}}